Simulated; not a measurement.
{"material": "amorphous SiO₂/largely crystalline HfO₂ with an oxide layer of 75% B and 25% Ce", "family": "dipole layers between amorphous silica and largely crystalline hafnia", "design": {"dopant": "B", "codopant": "Ce", "share": 25}, "added_cations_1e14_per_cm2": {"B": 5.44, "Ce": 1.81}, "method": "Learned potentials made this structure. NEP89 quenched the two films, and PET-MAD relaxed them, and then, with every mass set to 25 u, melted the middle of the stack at 5000 K, held it at 3200 K for 4.5 ps, cooled it to 1400 K in 9 ps and then to 100 K, and relaxed it. r²SCAN at 500 eV (PAW, Γ point, dipole correction) then relaxed it for up to 12 steps, towards 0.12 eV/Å. Atoms tagged 0 stayed where the potentials put them, and those tagged 2 moved as one body. The undoped stacks' and crystalline oxides' values were calculated beforehand in the DFT code, with the same PAW files. A threshold shift is the vacuum step of a blank, which is the same stack with a layer of HfO₂, less this stack's.", "check_against_measurements": "This method missed its check: for six elements, differences between mean shifts were 0.32 V off, where 0.25 was allowed and predicting no change gives 0.44. That supports a large change's direction, and not its size. The other quantities are unchecked. No measured shift was compared for B. No measured shift was compared for Ce.", "limits": "There is no silicon channel, gate metal or fixed charge, and the layer was put at the interface by hand. The potentials have no explicit long-range electrostatics. PET-MAD's energies favour large dipoles more than r²SCAN's do, so it probably exaggerates differences between layers. The slab's free faces can set its gap. The melt's height is fixed by an assumed volume for each oxide, which the added thickness mostly repeats.", "note": "This is one small glass. Its step scatters from glass to glass by 0.6 to 1.2 V, depending on the layer, so only the mean of many is a prediction. A state's shares are as the DFT code divides it among the atoms, and another division would give other shares.", "zero_of_the_shifts": "The blank only adds HfO₂ to HfO₂, which should shift nothing, yet its vacuum step lies 0.26 ± 0.05 V from that of the stack with no layer, for an unknown cause. So the zero of these shifts is unsure by about that much, and those from the blank were mostly more negative than the measured ones.", "threshold_shift_of_all_cells_V": {"mean": -0.508, "standard_error": 0.073, "cells": 122, "mean_from_the_stack_with_no_layer": -0.241}, "r2SCAN": {"vacuum_step_hafnia_less_silica_eV": 0.427, "slab_gap_eV": 0.521, "highest_filled_state_shares": {"O": 0.95, "Si": 0.0, "Hf": 0.05, "B": 0.0, "Ce": 0.0}, "lowest_empty_state_shares": {"O": 0.03, "Si": 0.0, "Hf": 0.0, "B": 0.0, "Ce": 0.96}, "threshold_shift_V": -2.218, "largest_force_left_eV_per_angstrom": 0.138, "dopants": {"B": {"effective_coordination_number": 2.98, "oxygen_bond_angstrom": 1.369, "share_of_its_oxygens_on_Si": 0.31, "share_of_its_oxygens_on_Hf": 0.5}, "Ce": {"effective_coordination_number": 4.04, "oxygen_bond_angstrom": 2.174, "share_of_its_oxygens_on_Si": 0.44, "share_of_its_oxygens_on_Hf": 0.56}}, "Si_O_Si_bridges": 40, "oxygens_on_one_Si": 16, "O_O_bonds": 0}, "structure_from_the_learned_potentials": {"cell_angstrom": [10.5, 10.5, 29.0], "elements": "O O Si O Si O Si O O O O Si O Si O O Si O O O O O O Si O O O O Si O O O Si Si Si O O Si O O Si O Si O O Si Si O O Si O Si Si O Si Si O O O O O O O O O O O Si O O Si Si Hf O O Hf O Hf Hf O O O O O O Hf O Hf O O O O O Hf Hf O Hf Hf O O Hf Hf O O Hf Hf Hf O O Hf O Hf O O O O O O Hf Hf O O O Hf O Hf O O O O O O O O O O O O Hf O O O Hf Hf O O O B B O O O B O Ce O O B O O Ce B O O B", "tags": "111000110001001010101111110011110111101001001100010100001011100110110101222222112212222211212222122111211211212111222212121211211121111121121121111111111111111111111", "positions_angstrom": [[5.046, 2.613, 13.084], [3.707, 7.299, 8.743], [10.123, 5.317, 11.914], [10.055, 2.446, 9.035], [4.059, 4.326, 6.085], [10.076, 6.903, 7.877], [2.013, 6.507, 10.797], [5.202, 2.473, 16.17], [9.13, 8.247, 5.998], [6.52, 6.773, 7.84], [8.006, 0.011, 5.93], [4.002, 8.1, 10.124], [5.602, 4.932, 6.019], [1.937, 6.441, 5.777], [1.188, 7.539, 9.828], [5.473, 0.71, 6.668], [5.565, 3.932, 12.271], [7.048, 4.171, 8.072], [6.332, 4.998, 13.209], [9.766, 10.467, 7.783], [8.992, 0.392, 10.226], [5.583, 8.244, 9.957], [4.891, 2.798, 8.958], [3.556, 1.974, 9.36], [5.07, 5.311, 9.416], [8.759, 5.878, 11.213], [3.003, 5.303, 5.239], [2.064, 6.485, 7.403], [6.688, 2.191, 16.744], [10.374, 2.463, 16.072], [2.102, 2.57, 9.981], [1.031, 6.155, 11.98], [3.913, 1.186, 6.512], [8.203, 7.409, 11.442], [5.964, 3.96, 9.348], [3.292, 9.524, 10.442], [5.161, 5.285, 15.316], [9.46, 9.825, 6.293], [6.469, 3.694, 10.883], [7.665, 1.368, 8.125], [1.809, 9.397, 6.035], [8.093, 7.841, 9.857], [6.841, 5.403, 7.017], [6.835, 9.361, 8.044], [4.382, 10.396, 16.356], [0.488, 2.676, 10.354], [6.793, 7.977, 8.899], [0.389, 10.054, 5.51], [3.007, 0.001, 5.802], [3.847, 10.455, 11.692], [3.948, 2.685, 5.793], [3.614, 5.634, 8.749], [1.074, 7.456, 8.238], [0.328, 6.162, 5.472], [9.141, 1.09, 8.8], [9.542, 6.713, 6.35], [10.334, 0.456, 14.054], [3.537, 4.511, 7.566], [4.105, 1.302, 10.752], [3.002, 0.598, 12.918], [0.092, 4.091, 10.972], [3.166, 1.264, 7.957], [1.465, 8.93, 7.598], [0.35, 1.743, 11.721], [3.395, 7.171, 11.318], [2.218, 7.992, 5.273], [8.363, 0.872, 12.42], [9.147, 3.17, 15.287], [8.254, 5.712, 6.237], [9.158, 7.859, 12.684], [6.946, 0.243, 7.174], [9.761, 1.473, 12.96], [9.925, 8.755, 23.323], [2.922, 2.257, 21.754], [8.171, 4.661, 23.75], [8.174, 0.847, 22.235], [9.92, 2.26, 21.752], [4.673, 0.847, 22.238], [6.545, 7.298, 19.517], [8.328, 1.088, 20.14], [2.922, 7.505, 21.738], [1.174, 9.899, 23.755], [6.813, 3.645, 17.446], [8.177, 9.904, 23.756], [9.924, 4.978, 21.935], [6.424, 8.756, 23.327], [6.422, 10.232, 21.946], [1.175, 6.093, 22.218], [2.983, 1.296, 18.045], [2.061, 3.42, 14.461], [4.67, 9.903, 23.761], [1.186, 5.083, 16.06], [9.929, 7.506, 21.735], [2.924, 3.511, 23.336], [6.423, 3.514, 23.331], [8.171, 2.218, 23.707], [3.024, 2.614, 19.673], [9.922, 3.512, 23.334], [9.925, 10.232, 21.94], [6.169, 9.143, 18.794], [1.484, 10.319, 18.489], [8.938, 6.699, 14.326], [4.675, 2.216, 23.711], [4.06, 4.42, 11.806], [8.059, 10.236, 18.79], [1.174, 0.846, 22.234], [10.061, 2.325, 19.649], [3.235, 9.172, 18.826], [1.173, 7.457, 23.694], [10.061, 0.491, 16.02], [1.174, 4.655, 23.752], [2.769, 7.287, 19.484], [6.759, 7.887, 12.103], [10.421, 5.882, 17.919], [6.424, 4.979, 21.93], [8.176, 7.463, 23.689], [6.419, 2.258, 21.751], [2.925, 4.976, 21.938], [9.915, 7.229, 19.57], [8.174, 6.096, 22.216], [6.616, 0.95, 17.773], [4.675, 4.66, 23.752], [8.189, 6.062, 19.941], [2.923, 8.754, 23.326], [1.15, 6.34, 20.204], [4.737, 0.011, 18.404], [1.169, 2.212, 23.708], [4.635, 6.712, 20.004], [9.985, 0.71, 18.201], [0.739, 8.545, 18.885], [6.425, 7.509, 21.737], [2.339, 6.244, 17.815], [4.235, 3.94, 18.968], [4.516, 1.04, 20.074], [7.043, 6.618, 14.726], [8.981, 3.664, 18.796], [4.677, 7.462, 23.689], [9.318, 2.847, 13.701], [4.915, 4.471, 17.173], [2.923, 10.23, 21.942], [9.848, 5.197, 13.475], [1.234, 3.378, 19.45], [4.674, 6.095, 22.217], [8.263, 5.141, 17.792], [8.422, 8.664, 19.884], [8.438, 7.372, 17.686], [8.735, 4.655, 15.792], [8.926, 8.224, 16.738], [8.096, 0.27, 11.248], [6.275, 5.947, 18.009], [9.731, 7.832, 15.72], [2.407, 5.288, 9.788], [6.114, 5.641, 14.439], [6.982, 10.048, 11.085], [2.924, 2.835, 12.535], [7.957, 2.019, 15.732], [3.034, 3.671, 16.54], [6.25, 9.127, 11.813], [1.379, 10.457, 16.424], [1.241, 0.901, 20.132], [3.258, 1.377, 15.714], [2.075, 4.12, 15.681], [8.65, 9.585, 16.812], [5.051, 9.563, 12.318], [1.158, 5.724, 17.315]]}, "structure_after_r2SCAN": {"cell_angstrom": [10.5, 10.5, 29.0], "elements": "O O Si O Si O Si O O O O Si O Si O O Si O O O O O O Si O O O O Si O O O Si Si Si O O Si O O Si O Si O O Si Si O O Si O Si Si O Si Si O O O O O O O O O O O Si O O Si Si Hf O O Hf O Hf Hf O O O O O O Hf O Hf O O O O O Hf Hf O Hf Hf O O Hf Hf O O Hf Hf Hf O O Hf O Hf O O O O O O Hf Hf O O O Hf O Hf O O O O O O O O O O O O Hf O O O Hf Hf O O O B B O O O B O Ce O O B O O Ce B O O B", "tags": "111000110001001010101111110011110111101001001100010100001011100110110101222222112212222211212222122111211211212111222212121211211121111121121121111111111111111111111", "positions_angstrom": [[5.391, 2.413, 13.029], [3.744, 7.227, 8.784], [10.095, 5.144, 11.818], [10.055, 2.446, 9.035], [4.059, 4.326, 6.085], [10.076, 6.903, 7.877], [2.0, 6.44, 10.807], [6.492, 2.194, 16.236], [9.13, 8.247, 5.998], [6.52, 6.773, 7.84], [8.006, 0.011, 5.93], [4.047, 8.008, 10.175], [5.602, 4.932, 6.019], [1.937, 6.441, 5.777], [1.198, 7.487, 9.834], [5.473, 0.71, 6.668], [5.812, 3.809, 12.306], [7.048, 4.171, 8.072], [6.606, 4.875, 13.217], [9.766, 10.467, 7.783], [9.005, 0.434, 10.248], [5.623, 8.218, 9.985], [4.955, 2.755, 8.953], [3.618, 1.946, 9.352], [5.095, 5.244, 9.465], [8.835, 5.82, 11.037], [3.003, 5.303, 5.239], [2.064, 6.485, 7.403], [7.947, 1.854, 16.861], [11.622, 2.076, 16.034], [2.203, 2.606, 9.895], [1.002, 5.996, 11.956], [3.913, 1.186, 6.512], [8.316, 7.354, 11.337], [6.021, 3.917, 9.362], [3.341, 9.434, 10.481], [5.951, 4.985, 15.542], [9.46, 9.825, 6.293], [6.624, 3.637, 10.847], [7.665, 1.368, 8.125], [1.809, 9.397, 6.035], [8.134, 7.869, 9.796], [6.841, 5.403, 7.017], [6.835, 9.361, 8.044], [5.688, 10.114, 16.325], [0.613, 2.534, 10.309], [6.793, 7.977, 8.899], [0.389, 10.054, 5.51], [3.007, 0.001, 5.802], [3.979, 10.365, 11.673], [3.948, 2.685, 5.793], [3.648, 5.57, 8.797], [1.074, 7.456, 8.238], [0.328, 6.162, 5.472], [9.141, 1.09, 8.8], [9.542, 6.713, 6.35], [10.995, 0.087, 14.006], [3.537, 4.511, 7.566], [4.167, 1.207, 10.706], [3.232, 0.507, 12.943], [0.096, 3.849, 11.04], [3.166, 1.264, 7.957], [1.465, 8.93, 7.598], [0.718, 1.447, 11.555], [3.387, 7.082, 11.348], [2.218, 7.992, 5.273], [8.887, 0.795, 12.585], [10.349, 2.832, 15.389], [8.254, 5.712, 6.237], [9.383, 7.875, 12.45], [6.946, 0.243, 7.174], [10.406, 1.182, 12.996], [11.291, 8.312, 23.399], [4.287, 1.815, 21.83], [9.536, 4.219, 23.825], [9.54, 0.405, 22.31], [11.286, 1.817, 21.827], [6.038, 0.405, 22.313], [7.894, 6.928, 19.603], [9.693, 0.658, 20.21], [4.288, 7.063, 21.814], [2.539, 9.457, 23.831], [8.088, 3.272, 17.619], [9.542, 9.461, 23.831], [11.29, 4.536, 22.011], [7.79, 8.314, 23.403], [7.788, 9.79, 22.021], [2.541, 5.651, 22.293], [4.292, 0.887, 18.068], [3.138, 3.129, 14.67], [6.036, 9.46, 23.836], [2.462, 4.768, 16.24], [11.294, 7.063, 21.811], [4.29, 3.068, 23.412], [7.789, 3.072, 23.407], [9.537, 1.775, 23.782], [4.325, 2.149, 19.762], [11.288, 3.069, 23.409], [11.291, 9.79, 22.015], [7.473, 8.751, 18.836], [2.762, 9.935, 18.449], [9.368, 6.769, 14.133], [6.04, 1.773, 23.787], [4.279, 4.292, 11.91], [9.356, 9.843, 18.854], [2.539, 0.404, 22.309], [11.397, 1.905, 19.722], [4.522, 8.775, 18.814], [2.539, 7.015, 23.769], [11.277, 0.127, 16.015], [2.54, 4.213, 23.827], [4.143, 6.926, 19.598], [6.895, 7.765, 12.09], [11.736, 5.535, 18.082], [7.789, 4.536, 22.005], [9.542, 7.021, 23.764], [7.784, 1.816, 21.826], [4.291, 4.533, 22.013], [11.265, 6.874, 19.683], [9.54, 5.654, 22.291], [7.898, 0.578, 17.84], [6.041, 4.218, 23.827], [9.537, 5.671, 19.999], [4.289, 8.312, 23.401], [2.513, 6.004, 20.292], [6.027, -0.4, 18.429], [2.535, 1.77, 23.784], [5.985, 6.316, 20.075], [11.292, 0.36, 18.193], [1.993, 8.194, 18.88], [7.791, 7.066, 21.812], [3.681, 5.856, 17.957], [5.522, 3.523, 19.102], [5.847, 0.586, 20.113], [7.568, 6.473, 14.68], [10.345, 3.22, 18.818], [6.043, 7.02, 23.764], [10.493, 2.629, 13.753], [6.2, 4.141, 17.375], [4.289, 9.788, 22.018], [9.677, 5.029, 13.345], [2.567, 2.972, 19.591], [6.04, 5.652, 22.292], [9.595, 4.747, 17.91], [9.714, 8.276, 19.958], [9.718, 6.978, 17.726], [9.971, 4.275, 15.942], [10.085, 7.82, 16.734], [8.377, 0.256, 11.447], [7.572, 5.588, 18.076], [10.567, 7.427, 15.52], [2.422, 5.224, 9.81], [6.662, 5.432, 14.506], [7.242, 10.041, 11.468], [3.157, 2.7, 12.645], [9.184, 1.669, 15.809], [4.227, 3.207, 16.708], [6.438, 9.054, 11.952], [2.624, 10.136, 16.346], [2.591, 0.449, 20.154], [4.556, 1.109, 15.748], [3.286, 3.762, 15.904], [9.955, 9.2, 16.891], [5.168, 9.449, 12.296], [2.471, 5.382, 17.494]]}, "run_times": ["melt and quench of 2 cells with the learned potential PET-MAD, 64 runs (165 atoms): 2,127 to 4,550 s each on 4 vCPUs (AMD EPYC, Intel Xeon).", "r²SCAN relaxation, 126 runs (165 atoms): 375 to 9,217 s each on 16 vCPUs (AMD EPYC, Intel Xeon).", "HSE06 single point, 3 runs (165 atoms): 893 to 955 s each on 16 vCPUs (Intel Xeon).", "r²SCAN relaxation, with no result as it passed its time limit: 21,604 s on 16 vCPUs (Intel Xeon)."]}